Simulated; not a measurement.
{"formula": "Fe6OF11", "space_group": "P1", "property": "refractive index and optical absorption", "method": {"name": "r²SCAN+U by independent particles, moved to HSE06's gap, without excitons, local fields, phonons or spin–orbit coupling", "program": "dft", "known_error": "We have no test on magnets, and in our tests on 54 other crystals with direct gaps over 1.2 eV, it missed the refractive index measured below the gap by 3% on average."}, "notes": ["In a magnet one shift for all transitions is crude, and those within an ion's own shell, which colour many such crystals, are missing.", "The onsets share the error of HSE06's gap. In our tests on 44 magnetic insulators of 3d metals, HSE06 missed the measured gap, mostly an edge of absorption, by 0.7 eV on average, and was usually too wide.", "Coordinates of k are in the reciprocal axes of the conventional cell.", "The remaining notes are on the crystal's structure and ground state.", "In our tests on five chlorides and bromides, the gap in r²SCAN with a U was up to 1.5 eV too narrow. We have tested no fluoride, whose gap may be several eV too narrow.", "r²SCAN+U can choose the wrong magnetic order, or give one to a crystal that really has none."], "caution": "Some of these results are doubtful; see the notes after them.", "structure": {"cell": {"a": 4.712, "b": 5.72, "c": 8.026, "alpha": 88.95, "beta": 89.67, "gamma": 89.43}, "sites": [["Fe", "1a", 0, 0, 0], ["Fe", "1a", 0.0052, 0.3119, 0.6856], ["Fe", "1a", 0.0273, 0.6422, 0.3323], ["Fe", "1a", 0.5164, 0.1481, 0.3422], ["Fe", "1a", 0.5247, 0.8058, 0.6715], ["Fe", "1a", 0.5325, 0.4645, -0.0001], ["O", "1a", 0.8201, 0.2588, 0.9159], ["F", "1a", 0.2117, 0.3413, 0.4432], ["F", "1a", 0.221, 0.6928, 0.0918], ["F", "1a", 0.2261, 0.9948, 0.7866], ["F", "1a", 0.3059, 0.1727, 0.1116], ["F", "1a", 0.3215, 0.8415, 0.4358], ["F", "1a", 0.325, 0.5063, 0.7673], ["F", "1a", 0.7086, 0.4546, 0.2454], ["F", "1a", 0.7248, 0.1053, 0.5706], ["F", "1a", 0.7358, 0.7721, 0.9057], ["F", "1a", 0.8212, 0.9522, 0.227], ["F", "1a", 0.826, 0.6126, 0.5691]], "relaxed_in": "r²SCAN+U (U = 2.5 eV on Fe)", "starting_structure": "a calculated one from the Alexandria database"}, "values": {"refractive_index_at_long_wavelengths": 1.65, "electronic_permittivity": 2.72, "refractive_index_at_589_nm": 1.68, "refractive_index_at_589_nm_by_polarisation": {"at 38° from a": 1.62, "at 35° from c": 1.64, "at 38° from b": 1.78}, "birefringence_at_long_wavelengths": 0.119, "birefringence_at_589_nm": 0.158, "abbe_number": null, "onset_of_direct_absorption_at_1_per_μm_eV": 1.99, "onset_above_band_gap_eV": 0.16, "onset_of_direct_absorption_at_10_per_μm_eV": 3.48, "direct_absorption_at_589_nm_per_μm": 0.12, "efficiency_of_an_ideal_solar_cell_0.5_μm_thick_by_direct_absorption_percent": 7.2}, "ground_state": {"method": "r²SCAN+U", "program": "dft", "energy_above_hull_meV_per_atom": 23, "magnetic_order": "ferrimagnetic"}, "notes_on_the_results": {"notes": ["Every transition is moved up by 0.62 eV, which makes the least direct gap 1.86 eV, as in HSE06. The band gap in HSE06 is 1.82 eV, and without phonons nothing is absorbed between the two. The calculated cell is nearly 3 copies of a smaller one, whose bands it folds together, so the least direct gap here may be an indirect gap of that smaller cell.", "The transition across r²SCAN+U's least direct gap, at the zone-boundary point k = (0.5, 0, 0) in this cell's folded zone, is forbidden or nearly so: its Kane energy 2|p|²/m is under 0.01 eV. No transition at that point up to 3.0 eV higher has a mean Kane energy of 1 eV.", "Some polarisation reaches 1 per μm at 1.96 eV, and each has done so by 3.39 eV. But they don't all reach it at once until 3.93 eV.", "Up to 9 eV, the mean ε₂, smoothed by 0.1 eV, has 6 peaks, of which the lowest in energy and the most prominent are 0.41 at 3.1 eV, 0.92 at 3.5 eV, 0.95 at 3.9 eV and 0.66 at 4.7 eV.", "Light of 589 nm lies above the direct gap, so the index there is the real part of a complex one, which we haven't tested and which can change fast with the wavelength. The mean index rises by 0.0140 from 656 to 486 nm, for an Abbe number of 48.5, which doesn't count, since the crystal absorbs at or near those wavelengths.", "Sunlight (AM1.5G) offers 19.0 mA/cm² above the band gap of 1.82 eV, of which a film 500 nm thick on a mirror, with no reflection at its front, absorbs 5.3. With only the radiative loss of a perfect absorber with that gap, a film's efficiency would be 7.2%."]}, "run_times": {"this_property": ["HSE06 single point with band energies (18 atoms, 40 k-points, bands at 4 k-points, spin-polarised): 1.7 min on 16 vCPUs (AMD EPYC).", "r²SCAN+U single point with independent-particle optics (18 atoms, 196 k-points, 98-point k-mesh for the optics, 170 bands, k·p interpolation between the k-points, spin-polarised): 1.9 min on 16 vCPUs (AMD EPYC).", "r²SCAN+U single point with independent-particle optics (18 atoms, 196 k-points, 1 k-point for the optics, 53 empty bands, spin-polarised): 4.0 min on 16 vCPUs (AMD EPYC).", "Together these used 2.0 vCPU-hours."]}}